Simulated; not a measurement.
{"formula": "HfCu2Au2", "space_group": "R-3m", "property": "plasma frequency and Fermi velocity", "method": {"name": "r²SCAN", "program": "The DFT code and BoltzTraP2 26.3.1", "known_error": "In our tests on 28 metals, its plasma frequencies missed the measured ones by 13% in the median and were mostly too high, most of all in the magnets Fe and FeSn, at 1.7 and 2.6 times the measured."}, "notes": ["BoltzTraP2 interpolated the bands from 688 irreducible k-points. The sums over the Fermi surface are at 300 K, without spin–orbit coupling. The plasma frequency is Drude's, unscreened. All electrons are taken to have one mean free path λ, which isn't calculated. Correlations that make electrons heavier are left out."], "values": {"plasma_frequency_eV": 5.84, "rms_fermi_velocity_1e5_m_per_s": 6.74, "resistivity_times_mean_free_path_1e-16_ohm_m2": 10.3, "lowest_plasma_frequency_eV": 5.09, "highest_plasma_frequency_eV": 6.18, "resistivity_times_mean_free_path_along_best_axis_1e-16_ohm_m2": 9.26, "resistivity_times_mean_free_path_along_worst_axis_1e-16_ohm_m2": 13.4}, "structure": {"cell": {"a": 4.463, "c": 13.456}, "sites": [["Hf", "3a", 0, 0, 0], ["Cu", "6c", 0, 0, 0.4111], ["Au", "6c", 0, 0, 0.2159]], "relaxed_in": "r²SCAN", "starting_structure": "a calculated one from the Alexandria database"}, "ground_state": {"method": "r²SCAN", "program": "dft", "energy_above_hull_meV_per_atom": 81, "magnetic_order": "none"}, "notes_on_the_results": {"notes": ["The plasma frequency is 6.18 eV in the ab plane and 5.09 along c, with a root mean square of 5.84. On their own k-mesh, these sums have 0.45 states per eV and atom at the Fermi level.", "The resistivity times λ is 9.26 × 10⁻¹⁶ Ω m² in the ab plane and 13.4 along c, with a harmonic mean of 10.3.", "The remaining notes are on the crystal's structure and ground state.", "The crystal's relaxation began in space group C2/m with 5 atoms in the primitive cell, and ended within 0.03 Å of the higher symmetry of space group R-3m."]}, "run_times": {"this_property": ["r²SCAN single point with band energies, 2 runs (5 atoms, 576 k-points): 22 s (bands at 262 k-points) and 24 s (bands at 320 k-points) on 4 vCPUs.", "r²SCAN single point with band energies (5 atoms, 576 k-points, bands at 688 k-points): 7 s on 16 vCPUs (AMD EPYC).", "BoltzTraP2, band interpolation and Boltzmann transport, 2 runs (5 atoms, 3 bands): 8 s (688 irreducible k-points) and 10 s (262 irreducible k-points) on 4 vCPUs (AMD EPYC).", "Together these used 6.1 vCPU-minutes."]}}